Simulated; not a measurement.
{"formula": "Na2MgZrS4", "space_group": "P2/m", "property": "refractive index and optical absorption", "method": {"name": "r²SCAN by independent particles, moved to HSE06's gap, without excitons, local fields, phonons or spin–orbit coupling", "program": "dft", "known_error": "In our tests on 54 crystals with direct gaps over 1.2 eV, it missed the refractive index measured below the gap by 3% on average, while Abbe numbers were about a quarter too high, and absorption near the edge was often only half the measured."}, "notes": ["The onsets share the error of HSE06's gap. In our tests on 150 semiconductors to which it gave 1 to 4 eV, HSE06 missed the measured gap by 0.3 eV on average, and was up to about 1 eV too narrow in ionic ones.", "The remaining notes are on the crystal's structure and ground state.", "The gap in r²SCAN is typically 20 to 30% too narrow, by our tests."], "caution": "Some of these results are doubtful; see the notes after them.", "structure": {"cell": {"a": 6.511, "b": 3.772, "c": 6.908, "beta": 108.27}, "sites": [["Na", "1a", 0, 0, 0], ["Na", "1e", 0.5, 0.5, 0], ["Mg", "1f", 0, 0.5, 0.5], ["Zr", "1g", 0.5, 0, 0.5], ["S", "2m", 0.2439, 0, 0.7147], ["S", "2n", 0.2657, 0.5, 0.2794]], "relaxed_in": "r²SCAN", "starting_structure": "a calculated one from the Alexandria database"}, "values": {"refractive_index_at_long_wavelengths": 2.38, "electronic_permittivity": 5.68, "refractive_index_at_589_nm": 2.65, "refractive_index_at_589_nm_by_polarisation": {"at 33° from c": 2.4, "at 15° from a": 2.68, "along b": 2.84}, "birefringence_at_long_wavelengths": 0.201, "birefringence_at_589_nm": 0.445, "abbe_number": null, "onset_of_direct_absorption_at_1_per_μm_eV": 2.09, "onset_above_band_gap_eV": 0.1, "onset_of_direct_absorption_at_10_per_μm_eV": 3.32, "direct_absorption_at_589_nm_per_μm": 1.1, "efficiency_of_an_ideal_solar_cell_0.5_μm_thick_by_direct_absorption_percent": 18.4}, "ground_state": {"method": "r²SCAN", "program": "dft", "energy_above_hull_meV_per_atom": 11, "magnetic_order": "none"}, "notes_on_the_results": {"notes": ["Every transition is moved up by 0.55 eV, which makes the least direct gap 1.99 eV, as in HSE06. That is also its band gap.", "The transition across r²SCAN's least direct gap, at Γ, is weak: its Kane energy 2|p|²/m is 0.40 eV, as a mean over polarisations. That is summed over the 2 transitions within about 0.03 eV of the lowest. The first transition at that point whose mean Kane energy is 1 eV or more lies 1.34 eV higher.", "Some polarisation reaches 1 per μm at 2.04 eV, and at 3.28 eV all of them do, a spread of 1.24 eV. The first polarisation lies along b and the last at 25° from c, 90° apart.", "Up to 9 eV, the mean ε₂, smoothed by 0.1 eV, has peaks of 0.80 at 2.4 eV, 8.8 at 3.7 eV and 7.4 at 7.9 eV.", "Light of 589 nm lies above the direct gap, so the index there is the real part of a complex one, which we haven't tested and which can change fast with the wavelength. The mean index rises by 0.0400 from 656 to 486 nm, for an Abbe number of 41.2, which doesn't count, since the crystal absorbs at or near those wavelengths.", "Sunlight (AM1.5G) offers 14.7 mA/cm² above the band gap of 1.99 eV, of which a film 500 nm thick on a mirror, with no reflection at its front, absorbs 11.9. With only the radiative loss of a perfect absorber with that gap, a film's efficiency would be 18.4%."]}, "run_times": {"this_property": ["HSE06 single point with band energies (8 atoms, 96 k-points, bands at 1 k-point): 16 s on 16 vCPUs (Intel Xeon).", "r²SCAN single point with independent-particle optics (8 atoms, 96 k-points, 69 bands, k·p interpolation between the k-points): 39 s on 4 vCPUs (Intel Xeon).", "r²SCAN single point with independent-particle optics (8 atoms, 96 k-points, 1 k-point for the optics, 17 empty bands): 13 s on 4 vCPUs (Intel Xeon).", "Together these used 7.7 vCPU-minutes."]}}